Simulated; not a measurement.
{"formula": "Sc4CoNi2Pt", "space_group": "R-3m", "property": "Bader charges", "method": {"name": "r²SCAN, with Bader's analysis of the density", "program": "our DFT code", "known_error": "In our tests on over 100 crystals, our DFT code's and VASP's mean charges of an element differed by 0.01 e in the median, and by about 0.3 e at most, in perchlorates, where our DFT code's match a calculation with all the electrons."}, "notes": ["Sites are numbered by element in the order of the structure's list, and are given only where an element's atoms differ by 0.05 e or more.", "A Bader charge is not an oxidation state: in a salt it's usually smaller, and in an alloy it also counts how the atoms share the space.", "Our own script averages the atoms' charges, and gives any maximum of the density on a bond between two like atoms of a non-metal or metalloid to those atoms.", "Electrons between the atoms, as in an electride, count as an atom's unless the density has a maximum there.", "The values leave out spin–orbit coupling.", "The remaining notes are on the crystal's structure and ground state.", "r²SCAN puts the magnetic metals Cr, Fe and Co too low in energy beside many of their compounds, so one that has been made can seem unstable, most of all where that element is among its competing phases.", "r²SCAN can give a metal moments that are too large, or that the real one lacks, and can choose the wrong order."], "values": {"mean_charges_e": {"Sc": 1.53, "Co": -1.39, "Ni": -1.28, "Pt": -2.17}, "charges_of_unlike_sites_e": {"Sc1": 1.56, "Sc2": 1.5}, "mean_basin_volumes_Å3": {"Sc": 10.6, "Co": 20.7, "Ni": 19.7, "Pt": 27.3}}, "structure": {"cell": {"a": 4.509, "c": 22.136}, "sites": [["Sc", "6c", 0, 0, 0.1225], ["Sc", "6c", 0, 0, 0.3727], ["Co", "3a", 0, 0, 0], ["Ni", "6c", 0, 0, 0.2508], ["Pt", "3b", 0, 0, 0.5]], "relaxed_in": "r²SCAN", "starting_structure": "a calculated one from the Alexandria database"}, "ground_state": {"method": "r²SCAN", "program": "our DFT code", "energy_above_hull_meV_per_atom": 10, "magnetic_order": "antiferromagnetic"}, "run_times": {"this_property": ["Our DFT code, r²SCAN single point with Bader charges (16 atoms, 432 k-points, spin-polarised): 43 s on 16 vCPUs (AMD EPYC)."]}}